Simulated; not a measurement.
{"formula": "CaFeSi2O6", "space_group": "C2/c", "property": "the electronic and static permittivities, Born charges and optical vibrations at Γ", "method": {"name": "the dielectric response, starting from the crystal as relaxed in r²SCAN+D4", "program": "our DFT code", "run_in": "PBEsol+U", "as_run": ["Perturbation theory here doesn't take r²SCAN+D4 with spin, so the crystal was relaxed again in PBEsol+U, with a U of 3.5 eV on Fe. Its cell is then 1.3% larger, and its gap on the k-mesh is 2.88 eV."], "in_general": "Perturbation theory gives the electronic permittivity and Born charges, without dispersion corrections. Where it can't take the ground state's functional, the crystal is relaxed in another. Harmonic vibrations give the ions' part. Against measurements, r²SCAN's electronic permittivity was typically 5% off (HSE06's 2%), at worst 31% high or 66% low, and the top frequency 3%. Across 120 crystals, r²SCAN's static permittivity was typically 4% off below 20, and 21% above. Our DFT code gives the electrons' response and force constants. A repeat uses VASP. Our own scripts take slopes where VASP gives only forces or Berry phases, impose symmetry and sum rules, find the modes, and apply Gonze and Lee's formulas.", "caveats": ["In our tests on other crystals, without a U, PBEsol's electronic permittivity was typically 10% above measurement, and more at narrow gaps."]}, "notes": ["Our DFT code calculated the response to a field and the vibrations at Γ by perturbation theory in PBEsol+U, for the relaxed crystal, in its magnetic order and averaged over that order's domains."], "values": {"electronic_permittivity": 3.36, "static_permittivity": 9.8, "refractive_index": 1.833, "birefringence": 0.036, "lowest_optical_vibration_at_Γ_in_cm⁻¹": 104, "highest_vibration_at_Γ_without_the_longitudinal_shift_in_cm⁻¹": 1026, "highest_vibration_at_Γ_with_the_longitudinal_shift_in_cm⁻¹": 1097}, "structure": {"cell": {"a": 9.825, "b": 8.956, "c": 5.219, "beta": 104.28}, "sites": [["Ca", "4e", 0, 0.1992, 0.25], ["Fe", "4e", 0, 0.5892, 0.25], ["Si", "8f", 0.2115, 0.0936, 0.7676], ["O", "8f", 0.1202, 0.408, 0.1541], ["O", "8f", 0.1358, 0.2482, 0.6754], ["O", "8f", 0.1491, 0.0213, 0.0099]], "relaxed_in": "r²SCAN+D4", "starting_structure": "a measured one from the Crystallography Open Database"}, "notes_on_the_results": {"notes": ["Perturbation theory here doesn't take r²SCAN+D4 with spin, so the crystal was relaxed again in PBEsol+U, with a U of 3.5 eV on Fe. Its cell is then 1.3% larger, and its gap on the k-mesh is 2.88 eV. In our tests on other crystals, without a U, PBEsol's electronic permittivity was typically 10% above measurement, and more at narrow gaps.", "Electronic permittivity ε∞, with the ions held: 3.34 along b, and from 3.30 to 3.44 in the plane of a and c, with a mean of 3.36. Well below the gap and above the vibrations, the mean gives a refractive index of 1.833, and the birefringence is 0.036.", "Born charges in e, as means over directions: Ca +2.50, Fe +2.32, Si +3.26, O1 −1.87 (principal values −2.35, −1.69 and −1.56), O2 −1.88 (principal values −2.60, −1.69 and −1.34), O3 −1.92 (principal values −2.87, −1.50 and −1.39).", "Static permittivity, with the ions free and the cell held: 8.83 along b, and from 8.53 to 12.0 in the plane of a and c, with a mean of 9.77. Of the 6.41 that the ions add to the mean, 1.00 comes from the vibration at 118 cm⁻¹ (kinetic energy 44% Ca, 37% O and 17% Fe), 0.77 from that at 283 cm⁻¹ (40% O, 39% Ca and 14% Si) and 0.74 from that at 190 cm⁻¹ (42% Fe, 29% Ca and 27% O). The polar vibrations' mean frequency, weighted by what each adds and taken over inverse squares, is 203 cm⁻¹.", "Optical vibrations at Γ, without the longitudinal shift, run from 104 to 1026 cm⁻¹, and number 57. The lowest one's kinetic energy is 56% Ca, 16% Si, 16% O and 12% Fe, and the highest one's 57% O and 42% Si. With the field that a long polar wave brings, the highest frequency in any direction is 1097 cm⁻¹."]}, "run_times": {"this_calculation": ["Our DFT code, PBEsol+U single point, 3 runs (40 atoms, spin-polarised): from 11 s (24 k-points) to 54 s (96 k-points) on 16 vCPUs, summing to 88 s.", "Our DFT code, PBEsol+U search for the lowest filling of the orbitals (40 atoms, 8 k-points, spin-polarised, light settings): 96 s on 4 vCPUs (AMD EPYC).", "Our DFT code, PBEsol+U relaxation (40 atoms, 24 k-points, spin-polarised, 7 steps): 1.7 min on 16 vCPUs (AMD EPYC).", "Our DFT code, PBEsol+U single point with band energies, 2 runs (40 atoms, 96 k-points, spin-polarised): 75 s (bands at 22 k-points) and 2.2 min (bands at 107 k-points) on 16 vCPUs (Intel Xeon).", "Our DFT code, PBEsol+U DFPT Γ-point phonons, permittivity and Born charges with their ground state (40 atoms, 36 k-points, 4×4×4 k-mesh for the field's response in a reduced basis, spin-polarised): 3.9 h on 16 vCPUs (AMD EPYC).", "Together these used 64 vCPU-hours."]}}